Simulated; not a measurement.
{"formula": "Hf2Rh3Zn2", "space_group": "C2/m", "property": "relaxed structure and formation energy", "method": {"name": "r²SCAN", "program": "dft", "known_error": "On alloys and other crystals with few anions or none in our tests, it missed measured formation enthalpies by 0.05 eV per atom and volumes by 1.5% on average. Its competing phases and elements may have used any of our builds. Put on one zero, their energies agreed within 0.13 meV per atom in nine of ten, but about one magnetic run in fifty ended in another state."}, "notes": ["A learned potential took the relaxation's first steps, and DFT finished it. No distortion of lower symmetry was looked for, except any that an order of spins or orbitals brings, so the crystal may be unstable against one.", "The values with spin–orbit coupling rest on a further run, with no atom moved. All the others leave it out.", "The hull is built from a list of measured and predicted phases of these elements, in the same method. Most of those were relaxed by a learned potential and then loosely by DFT, which in a few left the potential's cell as it was.", "In our tests the cohesive energies of 22 transition metals missed by 0.4 eV per atom on average, and a compound carries its elements' errors in proportion.", "The states at the Fermi level are averaged over about 0.1 eV.", "A label such as Rh1 counts that element's sites, in the structure's order.", "The formation energy is relative to hcp Hf, fcc Rh and hcp Zn.", "Our list of phases has no other structure of this formula, so none was compared."], "values": {"formation_energy_eV_per_atom": -0.761, "energy_above_hull_meV_per_atom": 72, "cohesive_energy_eV_per_atom": 5.33, "band_gap_eV": 0.0, "states_at_fermi_level_per_eV_per_atom": 0.37, "unenhanced_sommerfeld_coefficient_mJ_per_K2_per_mol_of_atoms": 0.86, "density_g_per_cm3": 11.79, "volume_Å3_per_atom": 16.03, "magnetic_order": "none", "formation_energy_with_spin_orbit_eV_per_atom": -0.763, "band_gap_with_spin_orbit_eV": 0.0, "states_at_fermi_level_with_spin_orbit_per_eV_per_atom": 0.37, "dimensions_of_bonding": 3, "is_polar": false, "nearest_neighbours_Å": {"Rh–Zn": 2.56, "Hf–Rh": 2.67}, "neighbours": {"Hf": "7 Rh at 2.67 to 2.81 Å, 4 Zn (2 at 2.99, 1 at 3.01 and 1 at 3.02 Å) and 3 Hf (2 at 3.35 and 1 at 3.37 Å)", "Rh1": "2 Zn at 2.56 Å, 6 Hf (2 at 2.80 and 4 at 2.81 Å) and 6 Rh (4 at 3.09 and 2 at 3.10 Å)", "Rh2": "4 Zn (1 at 2.60, 1 at 2.73 and 2 at 2.75 Å), 4 Hf (2 at 2.67, 1 at 2.68 and 1 at 2.73 Å) and 4 Rh (2 at 3.09, 1 at 3.10 and 1 at 3.25 Å)", "Zn": "5 Rh at 2.56 to 2.75 Å, 2 Zn at 2.59 Å and 4 Hf (2 at 2.99, 1 at 3.01 and 1 at 3.02 Å)"}, "lowest_mixture_of_other_formulas": [{"formula": "HfRh2Zn", "space_group": "Fm-3m", "share_of_atoms": 0.571, "formation_energy_eV_per_atom": -0.9, "structure_is_from": "the Materials Project"}, {"formula": "HfRhZn", "space_group": "Cmcm", "share_of_atoms": 0.429, "formation_energy_eV_per_atom": -0.742, "structure_is_from": "Alexandria"}], "energy_above_that_mixture_meV_per_atom": 72}, "structure": {"cell": {"a": 7.814, "b": 4.491, "c": 7.398, "beta": 120.21}, "sites": [["Hf", "4i", 0.2533, 0, 0.8342], ["Rh", "2a", 0, 0, 0], ["Rh", "4i", 0.4589, 0, 0.2619], ["Zn", "4i", 0.1942, 0, 0.4001]], "relaxed_in": "r²SCAN", "before_relaxation": {"source": "a calculated one from the Alexandria database", "space_group": "C2/m", "cell": {"a": 7.837, "b": 4.535, "c": 7.436, "beta": 119.8}, "sites": [["Hf", "4i", 0.2549, 0, 0.8358], ["Rh", "2a", 0, 0, 0], ["Rh", "4i", 0.4569, 0, 0.2608], ["Zn", "4i", 0.1913, 0, 0.401]]}}, "notes_on_the_results": {"notes": ["No lower state came from starting with parallel spins."]}, "run_times": {"relaxation_and_ground_state": ["The learned potential PET-MAD, first guess at the structure, which DFT may not use (7 atoms): 16 s on 4 vCPUs (AMD EPYC).", "r²SCAN single point, 5 runs (7 atoms): from 9 s (75 k-points, spin-polarised) to 27 s (768 k-points) on 4 vCPUs (AMD EPYC), summing to 81 s.", "r²SCAN relaxation (7 atoms, 320 k-points, 5 steps): 10 s on 16 vCPUs (AMD EPYC).", "r²SCAN single point with band energies (7 atoms, 405 k-points, bands at 578 k-points): 21 s on 16 vCPUs (AMD EPYC).", "r²SCAN single point with density of states (7 atoms, 196 k-points, 1,568-point k-mesh for the density of states): 8 s on 16 vCPUs (AMD EPYC).", "r²SCAN+SOC single point with density of states (7 atoms, 196 k-points, 1,568-point k-mesh for the density of states): 34 s on 16 vCPUs (AMD EPYC).", "Together these used 26 vCPU-minutes."]}}